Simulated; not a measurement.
{"series": "Ions by the loss of OH from SnF₃₋ₙ(OH)ₙ, in the gas", "what_changes": "the number of F ligands that OH replaces, n", "about": "These values are gathered from the members' own records, and the series may have further members that aren't given here. A pair of members is compared in the methods that have both. The methods disagree on it if two put it in opposite orders, each by more than any stated margin, and it's otherwise too close to tell if one is within that margin. Signs are counted likewise. A percentage is null where the mean size is within the margin. Agreement between methods doesn't show that they're right.", "quantities": [{"quantity": "the threshold at 0 K of dissociative attachment, with the electron on what is lost, in eV", "methods_and_checks": ["A threshold is the least energy that an electron has to bring for the parts at rest, with no barrier or resonance calculated, and a negative one means that the step gives out energy. Single points in PySCF, in a triple-zeta basis with diffuse functions (quadruple zeta for CCSD(T)), on ωB97X-D3(BJ) structures, with a shared spin–orbit shift and, unless the value is vertical, zero-point energy. A member may never have been made. Each ion has the lowest form that any start reached. Other isomers weren't searched for, and may lie lower. Thresholds of attachment aren't checked against measurements."], "members": [{"member": "e⁻ + SnF2(OH) → SnF2 + OH⁻", "ωB97M-V": -0.13, "PBE0-D3(BJ)": 0.01, "r²SCAN-D4": 0.1, "B2GP-PLYP-D3(BJ)": -0.23, "CCSD(T)": -0.2}, {"member": "e⁻ + SnF(OH)2 → SnF(OH) + OH⁻", "ωB97M-V": -0.06, "PBE0-D3(BJ)": 0.09, "r²SCAN-D4": 0.17, "B2GP-PLYP-D3(BJ)": -0.15, "CCSD(T)": -0.12}, {"member": "e⁻ + Sn(OH)3 → Sn(OH)2 + OH⁻", "ωB97M-V": 0.06, "PBE0-D3(BJ)": 0.2, "r²SCAN-D4": 0.26, "B2GP-PLYP-D3(BJ)": -0.04, "CCSD(T)": -0.01}], "agreement": {"margin": 0.05, "all methods": {"on_each_member's_sign": {"agree": 0, "disagree": 2, "too_close_to_tell": 1}, "on_each_pair's_order": {"agree": 3, "disagree": 0}}, "PBE0-D3(BJ) against ωB97M-V": {"on_each_member's_sign": {"agree": 1, "disagree": 1, "too_close_to_tell": 1}, "on_each_pair's_order": {"agree": 3, "disagree": 0}, "mean_difference": 0.143, "mean_absolute_difference_as_percent_of_the_mean_size": 172.0, "mean_absolute_difference_in_changes_between_members_as_percent_of_their_mean_size": 5.3}, "r²SCAN-D4 against ωB97M-V": {"on_each_member's_sign": {"agree": 1, "disagree": 2}, "on_each_pair's_order": {"agree": 3, "disagree": 0}, "mean_difference": 0.22, "mean_absolute_difference_as_percent_of_the_mean_size": 264.0, "mean_absolute_difference_in_changes_between_members_as_percent_of_their_mean_size": 15.8}, "B2GP-PLYP-D3(BJ) against ωB97M-V": {"on_each_member's_sign": {"agree": 2, "disagree": 0, "too_close_to_tell": 1}, "on_each_pair's_order": {"agree": 3, "disagree": 0}, "mean_difference": -0.0967, "mean_absolute_difference_as_percent_of_the_mean_size": 116.0, "mean_absolute_difference_in_changes_between_members_as_percent_of_their_mean_size": 5.3}, "CCSD(T) against ωB97M-V": {"on_each_member's_sign": {"agree": 2, "disagree": 0, "too_close_to_tell": 1}, "on_each_pair's_order": {"agree": 3, "disagree": 0}, "mean_difference": -0.0667, "mean_absolute_difference_as_percent_of_the_mean_size": 80.0, "mean_absolute_difference_in_changes_between_members_as_percent_of_their_mean_size": 5.3}}}, {"quantity": "the threshold at 0 K of dissociative ionisation, in eV", "methods_and_checks": ["A threshold is the least energy that an electron has to bring for the parts at rest, with no barrier or resonance calculated, and a negative one means that the step gives out energy. Single points in PySCF, in a triple-zeta basis with diffuse functions (quadruple zeta for CCSD(T)), on ωB97X-D3(BJ) structures, with a shared spin–orbit shift and, unless the value is vertical, zero-point energy. A member may never have been made. Each ion has the lowest form that any start reached. Other isomers weren't searched for, and may lie lower. The check that follows covers only the members that are marked as within it. On 16 measured thresholds of dissociative ionisation (of halomethanes, three hydrides and three carbonyls), ωB97M-V is off by a mean of 0.25 eV (2.1%), which passes the limit of 3% that was set beforehand, as do its trends."], "members": [{"member": "e⁻ + SnF2(OH) → SnF2⁺ + OH + 2 e⁻", "ωB97M-V": 12.62, "PBE0-D3(BJ)": 12.54, "r²SCAN-D4": 12.6, "B2GP-PLYP-D3(BJ)": 12.64, "CCSD(T)": 12.74}, {"member": "e⁻ + SnF(OH)2 → SnF(OH)⁺ + OH + 2 e⁻", "ωB97M-V": 11.87, "PBE0-D3(BJ)": 11.76, "r²SCAN-D4": 11.82, "B2GP-PLYP-D3(BJ)": 11.88, "CCSD(T)": 11.98}, {"member": "e⁻ + Sn(OH)3 → Sn(OH)2⁺ + OH + 2 e⁻", "ωB97M-V": 11.24, "PBE0-D3(BJ)": 11.1, "r²SCAN-D4": 11.14, "B2GP-PLYP-D3(BJ)": 11.2, "CCSD(T)": 11.34}], "agreement": {"margin": 0.05, "all methods": {"on_each_member's_sign": {"agree": 3, "disagree": 0}, "on_each_pair's_order": {"agree": 3, "disagree": 0}}, "PBE0-D3(BJ) against ωB97M-V": {"on_each_member's_sign": {"agree": 3, "disagree": 0}, "on_each_pair's_order": {"agree": 3, "disagree": 0}, "mean_difference": -0.11, "mean_absolute_difference_as_percent_of_the_mean_size": 0.9, "mean_absolute_difference_in_changes_between_members_as_percent_of_their_mean_size": 4.3}, "r²SCAN-D4 against ωB97M-V": {"on_each_member's_sign": {"agree": 3, "disagree": 0}, "on_each_pair's_order": {"agree": 3, "disagree": 0}, "mean_difference": -0.0567, "mean_absolute_difference_as_percent_of_the_mean_size": 0.5, "mean_absolute_difference_in_changes_between_members_as_percent_of_their_mean_size": 5.8}, "B2GP-PLYP-D3(BJ) against ωB97M-V": {"on_each_member's_sign": {"agree": 3, "disagree": 0}, "on_each_pair's_order": {"agree": 3, "disagree": 0}, "mean_difference": -0.00333, "mean_absolute_difference_as_percent_of_the_mean_size": 0.2, "mean_absolute_difference_in_changes_between_members_as_percent_of_their_mean_size": 4.3}, "CCSD(T) against ωB97M-V": {"on_each_member's_sign": {"agree": 3, "disagree": 0}, "on_each_pair's_order": {"agree": 3, "disagree": 0}, "mean_difference": 0.11, "mean_absolute_difference_as_percent_of_the_mean_size": 0.9, "mean_absolute_difference_in_changes_between_members_as_percent_of_their_mean_size": 1.4}}}, {"quantity": "the threshold at 0 K of dissociative attachment, with the electron on what remains, in eV", "methods_and_checks": ["A threshold is the least energy that an electron has to bring for the parts at rest, with no barrier or resonance calculated, and a negative one means that the step gives out energy. Single points in PySCF, in a triple-zeta basis with diffuse functions (quadruple zeta for CCSD(T)), on ωB97X-D3(BJ) structures, with a shared spin–orbit shift and, unless the value is vertical, zero-point energy. A member may never have been made. Each ion has the lowest form that any start reached. Other isomers weren't searched for, and may lie lower. Thresholds of attachment aren't checked against measurements."], "members": [{"member": "e⁻ + SnF2(OH) → SnF2⁻ + OH", "ωB97M-V": 0.5, "PBE0-D3(BJ)": 0.46, "r²SCAN-D4": 0.56, "B2GP-PLYP-D3(BJ)": 0.47, "CCSD(T)": 0.53}, {"member": "e⁻ + SnF(OH)2 → SnF(OH)⁻ + OH", "ωB97M-V": 0.89, "PBE0-D3(BJ)": 0.85, "r²SCAN-D4": 0.93, "B2GP-PLYP-D3(BJ)": 0.86, "CCSD(T)": 0.9}, {"member": "e⁻ + Sn(OH)3 → Sn(OH)2⁻ + OH", "ωB97M-V": 1.25, "PBE0-D3(BJ)": 1.21, "r²SCAN-D4": 1.27, "B2GP-PLYP-D3(BJ)": 1.22, "CCSD(T)": 1.25}], "agreement": {"margin": 0.05, "all methods": {"on_each_member's_sign": {"agree": 3, "disagree": 0}, "on_each_pair's_order": {"agree": 3, "disagree": 0}}, "PBE0-D3(BJ) against ωB97M-V": {"on_each_member's_sign": {"agree": 3, "disagree": 0}, "on_each_pair's_order": {"agree": 3, "disagree": 0}, "mean_difference": -0.04, "mean_absolute_difference_as_percent_of_the_mean_size": 4.5, "mean_absolute_difference_in_changes_between_members_as_percent_of_their_mean_size": 0.0}, "r²SCAN-D4 against ωB97M-V": {"on_each_member's_sign": {"agree": 3, "disagree": 0}, "on_each_pair's_order": {"agree": 3, "disagree": 0}, "mean_difference": 0.04, "mean_absolute_difference_as_percent_of_the_mean_size": 4.5, "mean_absolute_difference_in_changes_between_members_as_percent_of_their_mean_size": 5.3}, "B2GP-PLYP-D3(BJ) against ωB97M-V": {"on_each_member's_sign": {"agree": 3, "disagree": 0}, "on_each_pair's_order": {"agree": 3, "disagree": 0}, "mean_difference": -0.03, "mean_absolute_difference_as_percent_of_the_mean_size": 3.4, "mean_absolute_difference_in_changes_between_members_as_percent_of_their_mean_size": 0.0}, "CCSD(T) against ωB97M-V": {"on_each_member's_sign": {"agree": 3, "disagree": 0}, "on_each_pair's_order": {"agree": 3, "disagree": 0}, "mean_difference": 0.0133, "mean_absolute_difference_as_percent_of_the_mean_size": 1.5, "mean_absolute_difference_in_changes_between_members_as_percent_of_their_mean_size": 4.0}}}]}